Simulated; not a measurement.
{"material": "amorphous Mg₀.₆Hf₀.₄O₁.₄ on monolayer MoS₂", "family": "amorphous insulators on monolayer channels", "design": {"channel": "MoS2", "host": "Mg", "guest": "Hf", "share": 0.4, "nitrogen": 0}, "what": "one periodic stack of amorphous Mg₀.₆Hf₀.₄O₁.₄ and monolayer MoS₂, with two interfaces", "formula": "Hf21Mg31Mo12H8O77S24", "method": "A stack is periodic, with one perfect trigonal prismatic sheet of 12 formula units between the two faces of a film of the insulator. The film was melted and quenched alone by the learned potential PET-MAD, with every mass set to 25 u, and four hydrogens on each face, which extra anions balance (two H₂O in an oxide). Restraints kept it within 21 Å, the anions apart, and each hydrogen on an anion near its face. That potential, with D3's dispersion, laid the sheet on the film and set the stack's height. Then r²SCAN+rVV10 relaxed its atoms for up to about eight steps at Γ, and r²SCAN at one other k-point lined up the sheet and the film's middle by the potentials at their atoms. The insulator's edges are medians over 6 cells of the glass alone, which PET-MAD quenched and r²SCAN relaxed. They are from PBE0 with 1/ε∞ of exact exchange, in one snapshot of PET-MAD's zero-point and 300 K vibrations. The sheet is cut from the 2H crystal, as r²SCAN+rVV10 relaxes that. Its edges are the free sheet's in HSE06, each moved as spin–orbit coupling moves r²SCAN's. The code is our DFT code, but for the crystal, the spin–orbit shifts and the glass's ε∞, which are VASP's.", "check_against_measurements": {"summary": "This method failed its check, against 20 barriers for holes by photoemission on MoS₂ and WS₂ of one or more layers. A change of insulator was 1.31 eV off (root mean square), where 0.5 was allowed and predicting no change gives 1.28. The values were 1.0 eV off, and the worst, one each of TiO₂ and ZnO, 2.5 eV. Three changes of channel on silica were 0.95 eV off, against 0.57. Six conduction edges by internal photoemission were from 0.4 eV too low to 1.4 eV too high. These figures are from before hydrogen was tethered to the anions in the melt. The channel's gap, which the barrier for electrons subtracts, is unchecked, as are the density, the permittivity and the bonds.", "properties": {}}, "caveats": ["The barriers rest on the dipoles of the film's faces, which the potential and the assumed amount of hydrogen set, and the standard errors leave that out. The potential feels no long-range field, and nothing keeps a film unpolarised. So a stack's barriers are for the film's middle, between faces whose own can differ by 2 eV. An insulator that is grown on a sheet may meet it quite differently, and its screening of the sheet's gap isn't included.", "A stack has a gap if r²SCAN gives it over 0.3 eV at its one k-point. The others are averaged in, and the mean is unsound if they are the majority.", "By our own rule, a cell is partly crystallised if its cations' strongest Bragg peak is over half a perfect crystal's. Glassy ones have 0.15 to 0.4 of it, and some lie between.", "The hybrid's gaps of these glasses can miss those of real films by about 2 eV either way. Silica's is 9.9 eV against a measured 8.9 (Afanas'ev and Stesmans, 2000).", "The quick quench leaves defects in some films, such as molecules of water, or silicon with under four anions."], "this_stack": {"electron_barrier_ev": 2.953, "hole_barrier_ev": 1.171, "r2scan_gap_at_one_k_point_ev": 1.729}, "mean_of_all_stacks": {"electron_barrier_ev": 3.024, "hole_barrier_ev": 1.099, "percent_with_a_gap": 100.0}, "partly_crystallised": false, "strongest_bragg_peak_of_the_cations": 0.238, "closest_pair_across_without_hydrogen": {"atoms": "S–O", "angstrom": 2.97}, "hydrogens_on_no_anion": 0, "oxygens_with_two_or_more_hydrogens": 0, "quench_ps": 15.6, "structure_from_learned_potential": {"lattice_angstrom": [[11.0, 0.0, 0.0], [-5.5, 9.526, 0.0], [0.0, 0.0, 24.794]], "sites_fractional": [["Mo", 0.175, 0.668, 0.0634], ["S", 0.841, 0.3363, 0.0004], ["S", 0.8422, 0.3358, 0.1258], ["Mo", 0.3414, 0.0031, 0.0633], ["S", 0.0085, 0.6699, 0.001], ["S", 0.0076, 0.669, 0.1263], ["Mo", 0.1744, 0.1689, 0.0635], ["S", 0.8414, 0.8355, 0.0015], ["S", 0.8422, 0.8369, 0.127], ["Mo", 0.3419, 0.5021, 0.0629], ["S", 0.0075, 0.1675, 0.0005], ["S", 0.0083, 0.1698, 0.126], ["Mo", 0.5098, 0.8361, 0.064], ["S", 0.1753, 0.5022, 0.0001], ["S", 0.1739, 0.498, 0.1247], ["Mo", 0.5086, 0.3365, 0.0634], ["S", 0.1731, 0.002, 0.0013], ["S", 0.1754, 0.0034, 0.1264], ["Mo", 0.6751, 0.6702, 0.0647], ["S", 0.3416, 0.3354, 0.0004], ["S", 0.3415, 0.336, 0.1259], ["Mo", 0.8415, 0.0023, 0.0638], ["S", 0.5098, 0.6702, 0.0012], ["S", 0.5065, 0.6683, 0.1268], ["Mo", 0.6756, 0.1695, 0.0633], ["S", 0.3432, 0.8351, 0.0014], ["S", 0.3438, 0.8384, 0.1257], ["Mo", 0.8419, 0.5025, 0.0638], ["S", 0.5087, 0.1696, 0.0006], ["S", 0.5088, 0.1701, 0.1259], ["Mo", 0.0081, 0.836, 0.0641], ["S", 0.6763, 0.5057, 0.0021], ["S", 0.6751, 0.5024, 0.1268], ["Mo", 0.0073, 0.3346, 0.0625], ["S", 0.6753, 0.0021, 0.0011], ["S", 0.6756, 0.004, 0.1264], ["O", 0.304, 0.239, 0.611], ["Mg", 0.7691, 0.2091, 0.4675], ["Mg", 0.382, 0.7856, 0.2613], ["O", 0.5247, 0.6898, 0.7235], ["Hf", 0.0263, 0.5757, 0.7713], ["O", 0.128, 0.9901, 0.7936], ["O", 0.7602, 0.5489, 0.3945], ["O", 0.4722, 0.8545, 0.5718], ["Hf", 0.4423, 0.1878, 0.6433], ["O", 0.2689, 0.6731, 0.3228], ["Hf", 0.2145, 0.2922, 0.4418], ["O", 0.8524, 0.5934, 0.7715], ["O", 0.0898, 0.7102, 0.8429], ["O", 0.6483, 0.4139, 0.8831], ["O", 0.3162, 0.9207, 0.4986], ["O", 0.0242, 0.3829, 0.293], ["Mg", 0.1085, 0.5258, 0.6377], ["O", 0.1792, 0.0827, 0.6919], ["Mg", 0.457, 0.482, 0.6949], ["Mg", 0.2467, 0.924, 0.3183], ["Mg", 0.0128, 0.3515, 0.3734], ["Hf", 0.2586, 0.913, 0.819], ["Mg", 0.8139, 0.9704, 0.6659], ["Hf", 0.4648, 0.9749, 0.4301], ["O", 0.8313, 0.3173, 0.4023], ["O", 0.5611, 0.3435, 0.3274], ["O", 0.4101, 0.1392, 0.8047], ["O", 0.1341, 0.2569, 0.52], ["O", 0.1599, 0.3895, 0.6157], ["Mg", 0.8759, 0.6215, 0.6724], ["Mg", 0.9033, 0.5239, 0.4443], ["O", 0.6591, 0.0809, 0.8357], ["Mg", 0.657, 0.8383, 0.3561], ["Hf", 0.3133, 0.3976, 0.567], ["O", 0.4108, 0.8837, 0.7923], ["O", 0.75, 0.3746, 0.4949], ["Hf", 0.1196, 0.8664, 0.4664], ["O", 0.8099, 0.5811, 0.5952], ["O", 0.3945, 0.3745, 0.4929], ["O", 0.2025, 0.6569, 0.2244], ["Mg", 0.1324, 0.0279, 0.6089], ["O", 0.4663, 0.5402, 0.6189], ["O", 0.1254, 0.6633, 0.4717], ["Mg", 0.528, 0.3018, 0.4852], ["Mg", 0.4729, 0.3429, 0.8438], ["O", 0.193, 0.4604, 0.4202], ["Hf", 0.1418, 0.3577, 0.7855], ["O", 0.2855, 0.9402, 0.8968], ["O", 0.7163, 0.2685, 0.7485], ["O", 0.4834, 0.1658, 0.4244], ["Mg", 0.6622, 0.6376, 0.5924], ["O", 0.1388, 0.0681, 0.4449], ["Mg", 0.3761, 0.7228, 0.7489], ["Mg", 0.5594, 0.4935, 0.3714], ["Hf", 0.6945, 0.697, 0.7553], ["O", 0.2795, 0.3058, 0.8223], ["Hf", 0.2279, 0.655, 0.4012], ["O", 0.6291, 0.6099, 0.5126], ["O", 0.0246, 0.5565, 0.3723], ["O", 0.8443, 0.8764, 0.3331], ["Mg", 0.5349, 0.0751, 0.7617], ["Hf", 0.247, 0.8444, 0.6621], ["O", 0.9872, 0.2765, 0.7173], ["O", 0.9644, 0.3881, 0.8105], ["O", 0.1552, 0.7908, 0.7404], ["O", 0.6909, 0.8263, 0.6103], ["O", 0.5837, 0.8434, 0.2793], ["O", 0.9729, 0.8256, 0.4067], ["O", 0.3084, 0.9982, 0.605], ["Hf", 0.8045, 0.2446, 0.6755], ["O", 0.6854, 0.5775, 0.6906], ["Mg", 0.9366, 0.9553, 0.8098], ["Mg", 0.8888, 0.711, 0.3366], ["O", 0.4615, 0.301, 0.7114], ["O", 0.6007, 0.976, 0.3773], ["Hf", 0.7484, 0.3799, 0.3403], ["O", 0.2571, 0.3517, 0.7235], ["Hf", 0.8262, 0.1831, 0.7898], ["Hf", 0.7506, 0.3855, 0.575], ["Mg", 0.3908, 0.2055, 0.3618], ["Hf", 0.0658, 0.602, 0.2893], ["O", 0.1519, 0.6932, 0.589], ["Mg", 0.1228, 0.2358, 0.6673], ["Mg", 0.9944, 0.7372, 0.5706], ["O", 0.7418, 0.2237, 0.2907], ["O", 0.783, 0.773, 0.8297], ["Mg", 0.9911, 0.2505, 0.5735], ["Mg", 0.4635, 0.6008, 0.4697], ["O", 0.7294, 0.0934, 0.6162], ["Hf", 0.2852, 0.1858, 0.7587], ["O", 0.5866, 0.5008, 0.7937], ["Mg", 0.9925, 0.0501, 0.5082], ["O", 0.8617, 0.1426, 0.5169], ["Mg", 0.7611, 0.5879, 0.8437], ["O", 0.4046, 0.7541, 0.4504], ["O", 0.311, 0.7058, 0.6713], ["O", 0.91, 0.3667, 0.6021], ["O", 0.5354, 0.2353, 0.5626], ["O", 0.9222, 0.688, 0.493], ["Mg", 0.5973, 0.0338, 0.3023], ["Hf", 0.0296, 0.0149, 0.3681], ["O", 0.4118, 0.9672, 0.2813], ["O", 0.9726, 0.5166, 0.6932], ["Hf", 0.6971, 0.9677, 0.551], ["Mg", 0.4568, 0.0296, 0.5516], ["Mg", 0.0478, 0.897, 0.7212], ["Mg", 0.6621, 0.4138, 0.7386], ["O", 0.5985, 0.0423, 0.4961], ["O", 0.038, 0.8119, 0.649], ["O", 0.984, 0.0874, 0.6178], ["O", 0.2076, 0.0743, 0.3321], ["O", 0.6001, 0.6733, 0.4047], ["O", 0.0308, 0.1891, 0.3902], ["O", 0.2128, 0.562, 0.7784], ["O", 0.3286, 0.571, 0.5292], ["Mg", 0.487, 0.732, 0.6358], ["Hf", 0.2891, 0.7255, 0.5276], ["O", 0.6653, 0.31, 0.651], ["Hf", 0.7705, 0.7166, 0.4581], ["O", 0.2625, 0.871, 0.3968], ["O", 0.0707, 0.9291, 0.5378], ["O", 0.369, 0.3577, 0.3893], ["O", 0.7957, 0.891, 0.4932], ["O", 0.9816, 0.1499, 0.8118], ["O", 0.4187, 0.0259, 0.6943], ["O", 0.0668, 0.7789, 0.2981], ["O", 0.8643, 0.8803, 0.7284], ["O", 0.854, 0.5303, 0.2886], ["O", 0.7362, 0.0593, 0.7222], ["H", 0.0799, 0.36, 0.2699], ["H", 0.1785, 0.6678, 0.1882], ["H", 0.8381, 0.2569, 0.2792], ["H", 0.647, 0.8405, 0.2534], ["H", 0.1025, 0.6868, 0.8791], ["H", 0.5876, 0.9875, 0.8455], ["H", 0.6697, 0.3739, 0.9134], ["H", 0.3609, 0.0133, 0.9171]]}, "structure_after_r2scan": {"lattice_angstrom": [[11.0, 0.0, 0.0], [-5.5, 9.526, 0.0], [0.0, 0.0, 24.794]], "sites_fractional": [["Mo", 0.2837, 0.7464, 0.0589], ["S", 0.9495, 0.4128, 0.9968], ["S", 0.9512, 0.4143, 0.1231], ["Mo", 0.4494, 0.0798, 0.0605], ["S", 0.1153, 0.7457, 0.9963], ["S", 0.1167, 0.749, 0.1206], ["Mo", 0.284, 0.2476, 0.0603], ["S", 0.9503, 0.9146, 0.996], ["S", 0.9508, 0.9139, 0.1224], ["Mo", 0.451, 0.5804, 0.0589], ["S", 0.1174, 0.2471, 0.9969], ["S", 0.1167, 0.2475, 0.1229], ["Mo", 0.6176, 0.9139, 0.06], ["S", 0.2836, 0.5798, 0.9959], ["S", 0.2855, 0.5803, 0.1217], ["Mo", 0.617, 0.4137, 0.06], ["S", 0.2847, 0.0828, 0.997], ["S", 0.2825, 0.0799, 0.1231], ["Mo", 0.7845, 0.7475, 0.0594], ["S", 0.4502, 0.4127, 0.9967], ["S", 0.4509, 0.4149, 0.1228], ["Mo", 0.9503, 0.0804, 0.0597], ["S", 0.618, 0.7482, 0.9964], ["S", 0.6175, 0.7465, 0.1225], ["Mo", 0.784, 0.2467, 0.0605], ["S", 0.4516, 0.9142, 0.9973], ["S", 0.4494, 0.9118, 0.123], ["Mo", 0.9494, 0.5795, 0.0597], ["S", 0.6169, 0.2454, 0.998], ["S", 0.6167, 0.2469, 0.1234], ["Mo", 0.1171, 0.9153, 0.0588], ["S", 0.7836, 0.5801, 0.9967], ["S", 0.7837, 0.5808, 0.1228], ["Mo", 0.1172, 0.414, 0.0596], ["S", 0.7838, 0.0808, 0.997], ["S", 0.784, 0.0799, 0.1233], ["O", 0.2743, 0.2184, 0.6134], ["Mg", 0.7405, 0.1896, 0.4684], ["Mg", 0.3521, 0.7567, 0.2638], ["O", 0.4958, 0.6677, 0.7259], ["Hf", 0.9979, 0.5572, 0.7729], ["O", 0.0997, 0.9701, 0.797], ["O", 0.7322, 0.5291, 0.3949], ["O", 0.4428, 0.8282, 0.571], ["Hf", 0.4139, 0.1682, 0.6446], ["O", 0.2392, 0.643, 0.3236], ["Hf", 0.1869, 0.2726, 0.4431], ["O", 0.8209, 0.5663, 0.7764], ["O", 0.0616, 0.6916, 0.8457], ["O", 0.6123, 0.3958, 0.8887], ["O", 0.2886, 0.9008, 0.4998], ["O", 0.9916, 0.3575, 0.2937], ["Mg", 0.0784, 0.505, 0.6396], ["O", 0.1413, 0.0643, 0.6947], ["Mg", 0.4275, 0.462, 0.6963], ["Mg", 0.2184, 0.9041, 0.3179], ["Mg", 0.9835, 0.3299, 0.3747], ["Hf", 0.2302, 0.8933, 0.821], ["Mg", 0.7911, 0.9412, 0.6693], ["Hf", 0.4356, 0.9532, 0.4308], ["O", 0.8015, 0.2956, 0.4025], ["O", 0.5322, 0.3243, 0.3277], ["O", 0.38, 0.1199, 0.8074], ["O", 0.107, 0.2369, 0.5209], ["O", 0.1343, 0.3726, 0.6163], ["Mg", 0.8472, 0.6046, 0.6722], ["Mg", 0.8755, 0.5062, 0.4458], ["O", 0.6326, 0.0522, 0.8336], ["Mg", 0.6305, 0.8198, 0.3565], ["Hf", 0.2873, 0.3783, 0.5682], ["O", 0.3827, 0.8645, 0.7948], ["O", 0.7226, 0.3551, 0.4963], ["Hf", 0.0928, 0.8493, 0.4675], ["O", 0.781, 0.5606, 0.5956], ["O", 0.3675, 0.3534, 0.4942], ["O", 0.1735, 0.6357, 0.2232], ["Mg", 0.1026, 0.0091, 0.611], ["O", 0.4401, 0.5217, 0.62], ["O", 0.0955, 0.6428, 0.4724], ["Mg", 0.499, 0.2788, 0.4861], ["Mg", 0.4416, 0.3201, 0.8452], ["O", 0.1614, 0.4387, 0.4214], ["Hf", 0.1141, 0.3412, 0.7875], ["O", 0.2684, 0.9154, 0.9003], ["O", 0.6839, 0.2414, 0.7482], ["O", 0.4551, 0.145, 0.4245], ["Mg", 0.6347, 0.6204, 0.5922], ["O", 0.1136, 0.0495, 0.4449], ["Mg", 0.3486, 0.7032, 0.751], ["Mg", 0.5316, 0.4754, 0.3718], ["Hf", 0.6637, 0.6725, 0.7588], ["O", 0.25, 0.2879, 0.8246], ["Hf", 0.1981, 0.6334, 0.4022], ["O", 0.6007, 0.5945, 0.513], ["O", 0.9949, 0.5373, 0.3727], ["O", 0.8182, 0.8576, 0.333], ["Mg", 0.5024, 0.0572, 0.7649], ["Hf", 0.2172, 0.8242, 0.6641], ["O", 0.9553, 0.2629, 0.7167], ["O", 0.9346, 0.3656, 0.8111], ["O", 0.1287, 0.7748, 0.7437], ["O", 0.6649, 0.81, 0.6118], ["O", 0.5556, 0.8193, 0.2792], ["O", 0.9473, 0.8065, 0.4066], ["O", 0.2817, 0.9775, 0.6069], ["Hf", 0.766, 0.214, 0.6741], ["O", 0.6582, 0.5576, 0.6935], ["Mg", 0.9069, 0.9322, 0.8126], ["Mg", 0.8639, 0.6917, 0.337], ["O", 0.43, 0.2797, 0.7131], ["O", 0.5689, 0.9542, 0.3765], ["Hf", 0.7189, 0.36, 0.3413], ["O", 0.2267, 0.333, 0.7253], ["Hf", 0.8004, 0.162, 0.7874], ["Hf", 0.7208, 0.3635, 0.5765], ["Mg", 0.3616, 0.1875, 0.363], ["Hf", 0.0373, 0.5782, 0.2902], ["O", 0.1234, 0.6731, 0.5902], ["Mg", 0.0906, 0.2193, 0.669], ["Mg", 0.967, 0.7183, 0.5713], ["O", 0.708, 0.2019, 0.2902], ["O", 0.7524, 0.7498, 0.8338], ["Mg", 0.9675, 0.2374, 0.5732], ["Mg", 0.4352, 0.5823, 0.4701], ["O", 0.6715, 0.0767, 0.6116], ["Hf", 0.2528, 0.1665, 0.7605], ["O", 0.556, 0.4766, 0.796], ["Mg", 0.9648, 0.0315, 0.5094], ["O", 0.8334, 0.1247, 0.5188], ["Mg", 0.731, 0.5641, 0.8468], ["O", 0.3747, 0.733, 0.4508], ["O", 0.2861, 0.6902, 0.6733], ["O", 0.8805, 0.3453, 0.6051], ["O", 0.5064, 0.2159, 0.5636], ["O", 0.894, 0.6715, 0.4938], ["Mg", 0.5649, 0.0112, 0.3016], ["Hf", 0.0027, 0.9958, 0.3687], ["O", 0.379, 0.9386, 0.2787], ["O", 0.9545, 0.515, 0.6946], ["Hf", 0.6682, 0.9492, 0.5518], ["Mg", 0.432, 0.0082, 0.5539], ["Mg", 0.021, 0.8771, 0.7242], ["Mg", 0.6335, 0.3908, 0.7392], ["O", 0.57, 0.0204, 0.4958], ["O", 0.0099, 0.7963, 0.6502], ["O", 0.9483, 0.0705, 0.6193], ["O", 0.1795, 0.0546, 0.3319], ["O", 0.573, 0.6552, 0.4048], ["O", 0.0023, 0.1681, 0.3913], ["O", 0.1855, 0.5454, 0.782], ["O", 0.2974, 0.5478, 0.5291], ["Mg", 0.4593, 0.7134, 0.637], ["Hf", 0.2588, 0.703, 0.5285], ["O", 0.6366, 0.2955, 0.6532], ["Hf", 0.7426, 0.699, 0.4586], ["O", 0.2346, 0.85, 0.3965], ["O", 0.0447, 0.9124, 0.5391], ["O", 0.3418, 0.3406, 0.3905], ["O", 0.7709, 0.8744, 0.4927], ["O", 0.9556, 0.1286, 0.8097], ["O", 0.385, 0.0078, 0.6979], ["O", 0.0406, 0.7563, 0.2967], ["O", 0.836, 0.8541, 0.7321], ["O", 0.8262, 0.508, 0.2888], ["O", 0.7132, 0.0348, 0.7189], ["H", 0.0501, 0.3331, 0.2729], ["H", 0.1518, 0.6813, 0.1945], ["H", 0.8052, 0.2337, 0.2804], ["H", 0.6215, 0.8152, 0.2547], ["H", 0.0849, 0.6662, 0.8798], ["H", 0.5594, 0.9562, 0.8394], ["H", 0.6371, 0.3464, 0.9142], ["H", 0.3654, 0.9646, 0.9106]]}, "definitions": "The barrier for holes is the channel's valence edge less the insulator's, and that for electrons is the insulator's conduction edge less the channel's. By our own rule, the glass's valence edge passes over one filled level for every 20 anions, which in oxides usually puts it 0.2 to 0.7 eV under the highest, and with nitrogen can put it further. Its conduction edge passes over up to as many empty levels that are spread over fewer than ten atoms.", "run_times": ["r²SCAN and HSE06 on the channel in our DFT code, 2 runs (3 to 12 atoms): 8 to 30 s each on 16 vCPUs (AMD EPYC, Intel Xeon).", "melt, quench and vibrations of the glass with PET-MAD, 6 runs (113 atoms): 3,678 to 3,972 s each on 4 vCPUs (AMD EPYC).", "r²SCAN relaxation of the glass in our DFT code, 6 runs (113 atoms): 161 to 482 s each on 16 vCPUs (AMD EPYC, Intel Xeon).", "levels of the glass in our DFT code, once with HSE06 and twice with dielectric-dependent PBE0, 6 runs (113 atoms): 420 to 601 s each on 16 vCPUs (AMD EPYC).", "melt and quench of the film with PET-MAD, 16 runs (137 atoms): 1,039 to 3,076 s each on 4 vCPUs (AMD EPYC, Intel Xeon).", "relaxation of the sheet on the film with PET-MAD and D3, 16 runs (173 atoms): 224 to 671 s each on 4 vCPUs (AMD EPYC, Intel Xeon).", "r²SCAN+rVV10 relaxation of the stack in our DFT code, 16 runs (173 atoms): 75 to 170 s each on 16 vCPUs (AMD EPYC, Intel Xeon)."]}